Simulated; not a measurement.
{"formula": "Co3Pt", "space_group": "Pmmm", "property": "Bader charges", "method": {"name": "r²SCAN, with Bader's analysis of the density", "program": "our DFT code", "known_error": "In our tests on over 100 crystals, our DFT code's and VASP's mean charges of an element differed by 0.01 e in the median, and by about 0.3 e at most, in perchlorates, where our DFT code's match a calculation with all the electrons."}, "notes": ["Sites are numbered by element in the order of the structure's list, and are given only where an element's atoms differ by 0.05 e or more.", "A Bader charge is not an oxidation state: in a salt it's usually smaller, and in an alloy it also counts how the atoms share the space.", "Our own script averages the atoms' charges, and gives any maximum of the density on a bond between two like atoms of a non-metal or metalloid to those atoms.", "Electrons between the atoms, as in an electride, count as an atom's unless the density has a maximum there.", "The values leave out spin–orbit coupling.", "The remaining notes are on the crystal's structure and ground state.", "r²SCAN puts the magnetic metals Cr, Fe and Co too low in energy beside many of their compounds, so one that has been made can seem unstable, most of all where that element is among its competing phases.", "r²SCAN can give a metal moments that are too large, or that the real one lacks, and can choose the wrong order."], "caution": "The crystal's structure or ground state is in some doubt; see the notes after the results.", "structure": {"cell": {"a": 2.654, "b": 3.449, "c": 5.297}, "sites": [["Co", "1a", 0, 0, 0], ["Co", "2t", 0.5, 0.5, 0.2228], ["Pt", "1c", 0, 0, 0.5]], "relaxed_in": "r²SCAN", "starting_structure": "a calculated one from the Alexandria database"}, "values": {"mean_charges_e": {"Co": 0.24, "Pt": -0.73}, "charges_of_unlike_sites_e": {"Co1": 0.14, "Co2": 0.29}, "mean_basin_volumes_Å3": {"Co": 10.5, "Pt": 17.1}}, "ground_state": {"method": "r²SCAN", "program": "our DFT code", "energy_above_hull_meV_per_atom": 62, "magnetic_order": "ferromagnetic"}, "notes_on_the_results": {"notes": ["The remaining notes are on the crystal's structure and ground state.", "The crystal lies 62 meV per atom above another structure of this formula, one from the Materials Project in space group P6_3/mmc."]}, "run_times": {"this_property": ["Our DFT code, r²SCAN single point with Bader charges (4 atoms, 4,212 k-points, spin-polarised): 55 s on 16 vCPUs (Intel Xeon)."]}}